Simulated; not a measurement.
{"formula": "MnTcBr6", "space_group": "P-31m", "property": "effective masses", "method": {"name": "r²SCAN+U+rVV10 without spin–orbit coupling or phonons, as the bare bands' conductivity masses, averaged over each edge's carriers at 300 K", "program": "The DFT code and BoltzTraP2 26.3.1"}, "notes": ["A carrier's mass is the harmonic mean over directions.", "The distance to the next band is the least at one k-point, among the states within 0.1 eV of the edge.", "The masses are averaged over magnetic domains.", "The moments are held in their order, which a real crystal may have lost at 300 K. Another order, even of nearly the same energy, can halve or double a heavy mass.", "These masses can depend strongly on the U, and with the same U two codes differed by a quarter in one of our tests. Real carriers in such a crystal may hop as small polarons, which are left out.", "The remaining notes are on the crystal's structure and ground state.", "r²SCAN+U+rVV10 can choose the wrong magnetic order, or give one to a crystal that really has none."], "caution": "Some of these results are doubtful; see the notes after them.", "structure": {"cell": {"a": 6.511, "c": 6.356}, "sites": [["Mn", "1a", 0, 0, 0], ["Tc", "1b", 0, 0, 0.5], ["Br", "6k", 0.3143, 0, 0.2671]], "relaxed_in": "r²SCAN+U+rVV10 (U = 1.7 eV on Mn)", "starting_structure": "a calculated one from the Alexandria database"}, "values": {"electron_mass_mₑ": 5.8, "electron_masses_by_direction_mₑ": {"in the ab plane": 30, "along c": 2.2}, "electron_density_of_states_mass_mₑ": 8.0, "effective_density_of_conduction_states_at_300_K_per_cm3": 5.7e+20, "distance_to_the_next_conduction_band_of_its_spin_eV": 0.02, "hole_mass_mₑ": 3.2, "hole_masses_by_direction_mₑ": {"in the ab plane": 3.1, "along c": 3.5}, "hole_density_of_states_mass_mₑ": 6.3, "effective_density_of_valence_states_at_300_K_per_cm3": 4e+20, "distance_to_the_next_valence_band_of_its_spin_eV": 0.0}, "ground_state": {"method": "r²SCAN+U+rVV10", "program": "dft", "energy_above_hull_meV_per_atom": 29, "magnetic_order": "antiferromagnetic", "kind_of_order_is_decided_in_this_method": false}, "notes_on_the_results": {"notes": ["The magnetic cell is twice as large as the crystal's primitive cell. That folds the bands, so the next band can be the same one, brought from another wavevector.", "The remaining notes are on the crystal's structure and ground state.", "The crystal's relaxation began in space group C2/m with 8 atoms in the primitive cell, and ended within 0.03 Å of the higher symmetry of space group P-31m.", "The crystal lies 29 meV per atom above another structure of this formula, one from our own calculations in space group P312.", "The magnetic order is undecided, since the lowest states are too close to rank with confidence.", "The gap depends on the order: in r²SCAN+U+rVV10 and on the same k-points, another state, with a net moment of 2.0 μB per formula unit, has a gap that is 0.12 eV narrower.", "The crystal has moments on Tc, which has no U, and in our tests on such compounds the gap in r²SCAN+U+rVV10 was typically a third of HSE06's."], "on_the_method": {"known_error": "We have no test on magnets or on bands as narrow as its electrons' and holes', whose masses depend strongly on the functional and the U, and whose real carriers often hop as small polarons."}}, "run_times": {"this_property": ["r²SCAN+U+rVV10 single point with band energies, 6 runs (16 atoms, 96 k-points, spin-polarised): from 29 s (bands at 1 k-point) to 1.7 min (bands at 291 k-points) on 16 vCPUs (Intel Xeon), summing to 7.1 min.", "BoltzTraP2, band interpolation and Boltzmann transport (16 atoms, 16 bands, 579 irreducible k-points): 7 s on 4 vCPUs (AMD EPYC).", "Together these used 1.9 vCPU-hours."]}}